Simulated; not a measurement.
{"material": "amorphous Si₆₀Sr₄₀ oxide", "nominal_atomic_percent": {"O": 61.54, "Si": 23.08, "Sr": 15.38}, "how_its_cells_were_made": "The learned potential PET-MAD-S 1.6 cooled 6 melts of about 100 atoms (starting temperature 3800 to 4400 K) at 83 to 97 K/ps, with its pressure corrected to DFT's, to 45% of their starting temperature, and then to 300 K in a few ps. VASP, in r²SCAN+rVV10 without spin, then relaxed each glass's atoms and volume at 0 K. Springs kept the hot anions from pairing. So fast a quench leaves more disorder than a real glass has, and the composition may really crystallise or unmix.", "cell": "Number 2 of 6. One cell's values scatter about the glass's.", "atoms_in_the_cell": {"O": 62, "Si": 23, "Sr": 16}, "structure": {"method": "A learned potential's quench, last relaxed in r²SCAN+rVV10 by our DFT code.", "cubic_cell_side_angstrom": 11.382, "positions_angstrom": {"O": [[9.28, 10.15, 5.26], [9.89, 8.22, 3.68], [5.86, 3.35, 0.01], [6.22, 5.94, 0.43], [5.68, 7.85, 5.74], [10.11, 7.69, 8.49], [11.38, 8.2, 5.74], [0.16, 5.88, 2.23], [4.1, 6.59, 2.08], [3.11, 9.71, 1.21], [3.22, 8.63, 4.88], [3.49, 0.01, 8.68], [10.65, 10.69, 2.6], [5.35, 2.69, 5.19], [5.51, 0.02, 5.15], [0.58, 0.84, 8.8], [5.18, 10.82, 0.09], [3.43, 6.81, 6.86], [1.77, 4.18, 0.06], [4.73, 5.92, 4.41], [7.61, 11.14, 11.03], [3.74, 9.15, 10.0], [10.45, 4.09, 9.68], [3.75, 6.11, 10.95], [5.92, 1.41, 9.83], [5.44, 4.36, 2.33], [11.12, 3.83, 7.2], [9.07, 0.98, 9.39], [2.96, 4.46, 3.31], [1.0, 1.0, 1.24], [3.54, 1.98, 10.96], [0.71, 9.06, 9.52], [9.87, 6.46, 0.41], [0.82, 0.32, 6.11], [1.18, 6.76, 11.29], [2.56, 2.29, 6.68], [2.15, 5.43, 9.12], [4.3, 9.23, 7.31], [7.44, 7.31, 8.58], [7.36, 0.91, 7.27], [5.3, 8.23, 0.4], [5.23, 1.24, 2.81], [7.5, 1.61, 4.11], [10.62, 10.21, 7.66], [5.92, 5.28, 6.59], [9.91, 1.76, 2.01], [8.78, 7.84, 6.25], [8.71, 9.16, 1.48], [0.56, 2.65, 4.99], [1.02, 5.28, 5.53], [11.34, 8.43, 1.54], [2.5, 1.1, 4.2], [9.2, 5.52, 7.58], [7.34, 5.98, 4.48], [9.36, 9.68, 9.82], [7.95, 4.09, 1.46], [9.99, 1.2, 6.98], [4.57, 3.47, 8.97], [5.91, 10.28, 9.01], [9.91, 4.22, 4.81], [10.31, 0.02, 0.09], [8.61, 3.13, 7.94]], "Si": [[9.13, 11.15, 10.43], [11.3, 0.3, 7.47], [4.28, 5.26, 3.02], [4.25, 10.02, 8.7], [10.66, 9.18, 8.9], [8.68, 1.5, 7.9], [11.32, 6.88, 0.97], [9.88, 4.17, 8.22], [5.86, 1.4, 4.32], [11.32, 4.08, 5.56], [4.77, 6.72, 0.64], [10.88, 0.58, 1.53], [2.13, 5.56, 10.73], [1.72, 1.57, 5.5], [6.04, 6.29, 5.33], [4.84, 2.6, 10.3], [4.25, 9.48, 0.16], [4.05, 8.11, 6.13], [10.05, 9.16, 2.3], [9.92, 8.69, 5.31], [6.46, 4.42, 1.06], [8.77, 7.09, 7.72], [6.16, 11.28, 10.28]], "Sr": [[7.59, 3.73, 5.65], [4.99, 5.94, 8.66], [1.38, 7.13, 3.96], [7.1, 9.97, 6.36], [9.17, 5.81, 3.07], [1.73, 11.0, 10.6], [3.74, 10.58, 3.53], [4.88, 1.45, 7.27], [2.93, 2.39, 1.96], [3.43, 4.36, 5.81], [10.68, 3.89, 0.62], [7.41, 1.54, 1.7], [8.06, 7.8, 11.02], [9.87, 0.98, 4.49], [1.05, 6.91, 7.61], [1.78, 2.95, 9.08]]}}, "density": {"method": "The volume that VASP's r²SCAN+rVV10 gave after the learned potential's quench.", "known_error": "It was 4% from the measured density (root mean square) in 45 oxide glasses and dense films.", "g_per_cm3": 3.42}, "thermal_conductivity": {"method": "Calculated by the harmonic theory of Allen and Feldman, in r²SCAN+rVV10 without spin, by our plane-wave PAW DFT code. That relaxed the cell's atoms again at its volume, to 0.003 eV/Å, and found its force constants by perturbation theory, at 500 eV and Γ. They were interpolated to 4×4×4 wavevectors, with the long-ranged forces of the Born charges. A mode's diffusivity sums its couplings to the others by the heat flux, and we gave that sum's delta function a Gaussian's standard deviation of 1.2 meV, which is four spacings of the lower half of the modes. The modes have Bose–Einstein statistics, and the structure is frozen at every temperature. Anharmonicity, the long free paths of sound waves, any electrons' heat and a film's interfaces are left out.", "known_error": "It usually reads low, and it failed its check on films. For about 55 bulk oxide glasses at room temperature, it gave a median 0.8 of the measured value, and 0.65 to 1.1 for eight in ten. About a quarter of those were measured as diffusivities, which we multiplied by our own heat capacities. For 19 oxide and nitride films the median was 0.8 too, but that range was 0.5 to 1.6, and it predicted the changes between one laboratory's films no better than assuming none. In–Zn and In–Ga–Zn oxides read 0.45 to 0.75, and no oxide of Hf or Zr could be checked. Other temperatures are nearly unchecked, and the cold values can be much lower still, as Si₃N₄'s was at 100 K.", "at_300_k_w_per_m_k": 0.654, "along_x_y_and_z_at_300_k_w_per_m_k": [0.536, 0.751, 0.677], "by_temperature_w_per_m_k": {"100 K": 0.399, "150 K": 0.501, "200 K": 0.569, "250 K": 0.618, "300 K": 0.654, "400 K": 0.705, "500 K": 0.738, "600 K": 0.759}}, "dielectric_response": {"method": "Perturbation theory in r²SCAN+rVV10 by our DFT code, on a shifted 2×2×2 mesh, with the ions' part from the harmonic modes at Γ. One soft mode can dominate that part in a cell.", "known_error": "These weren't themselves checked against measurements. In 356 oxide cells both constants were a median 2% above those of a method in VASP, whose static constant erred by about 25% against measured oxides. That one was 1.6 to 1.8 times too high for five of nine films with much La or Zr, and only 0.4 to 0.6 of the four highest measured constants, those of Nb₂O₅, SrTa₂O₆, LaLuO₃ and a bismuth borate.", "electronic_dielectric_constant": 2.62, "static_dielectric_constant": 8.86, "mean_born_charges_e": {"O": -1.76, "Si": 3.05, "Sr": 2.43}}, "run_times": ["r²SCAN+rVV10 relaxation, perturbation theory with a field and Allen–Feldman sums in our DFT code (101 atoms): 477 s on 16 vCPUs (AMD EPYC)."]}